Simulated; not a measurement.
{"formula": "Ba3FeF9", "space_group": "Pnma", "property": "Bader charges", "method": {"name": "r²SCAN+U (U = 2.5 eV on Fe), with Bader's analysis of the density", "program": "our DFT code", "known_error": "In our tests on over 100 crystals, our DFT code's and VASP's mean charges of an element differed by 0.01 e in the median, and by about 0.3 e at most, in perchlorates, where our DFT code's match a calculation with all the electrons."}, "notes": ["Sites are numbered by element in the order of the structure's list, and are given only where an element's atoms differ by 0.05 e or more.", "A Bader charge is not an oxidation state: in a salt it's usually smaller, and in an alloy it also counts how the atoms share the space.", "Our own script averages the atoms' charges, and gives any maximum of the density on a bond between two like atoms of a non-metal or metalloid to those atoms.", "The remaining notes are on the crystal's structure and ground state.", "In our tests on five chlorides and bromides, the gap in r²SCAN with a U was up to 1.5 eV too narrow. We have tested no fluoride, whose gap may be several eV too narrow.", "r²SCAN+U can choose the wrong magnetic order, or give one to a crystal that really has none."], "caution": "The crystal's structure or ground state is in some doubt; see the notes after the results.", "values": {"mean_charges_e": {"Ba": 1.74, "Fe": 2.12, "F": -0.81}, "charges_of_unlike_sites_e": {"F1": -0.79, "F2": -0.8, "F3": -0.85, "F4": -0.81, "F5": -0.78, "F6": -0.85}, "mean_basin_volumes_Å3": {"Ba": 23.7, "Fe": 7.1, "F": 15.2}}, "structure": {"cell": {"a": 10.196, "b": 5.63, "c": 14.982}, "sites": [["Ba", "4c", 0.0534, 0.25, 0.1001], ["Ba", "4c", 0.1713, 0.25, 0.5398], ["Ba", "4c", 0.2646, 0.25, 0.8224], ["Fe", "4c", 0.479, 0.25, 0.1707], ["F", "4c", 0.1508, 0.25, 0.2736], ["F", "4c", 0.3211, 0.25, 0.0985], ["F", "4c", 0.3485, 0.25, 0.6546], ["F", "8d", 0.0483, 0.004, 0.4098], ["F", "8d", 0.0771, 0.5097, 0.7513], ["F", "8d", 0.1469, 0.0023, 0.9579]], "relaxed_in": "r²SCAN+U (U = 2.5 eV on Fe)", "starting_structure": "a guess, made by putting other elements into another crystal's structure, and relaxing or resizing it with learned potentials"}, "ground_state": {"method": "r²SCAN+U", "program": "our DFT code", "energy_above_hull_meV_per_atom": 3, "magnetic_order": "ferromagnetic", "kind_of_order_is_decided_in_this_method": false}, "notes_on_the_results": {"notes": ["The remaining notes are on the crystal's structure and ground state.", "The magnetic order is undecided, since the lowest states are too close to rank with confidence.", "The gap depends on the order: in r²SCAN+U and on the same k-points, another state, with opposed spins and no net moment, has a gap that is 0.06 eV wider."]}, "run_times": {"this_property": ["Our DFT code, r²SCAN+U single point with Bader charges (52 atoms, 48 k-points, spin-polarised): 2.1 min on 16 vCPUs (AMD EPYC)."]}}